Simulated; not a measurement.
{"formula": "SrAgGa2Al", "space_group": "I-4m2", "property": "optical response and colour of a metal", "method": {"name": "r²SCAN", "program": "dft", "known_error": "In our tests on 21 metals, its reflectance near 633 nm missed the measured one by 4 percentage points in the median, but by 19 to 28 in copper, TiN and AuAl₂, and in an earlier test by 38 in VN."}, "notes": ["The spectrum is that of independent particles, without local fields or spin–orbit coupling. The free electrons' damping isn't calculated, but taken as 0.1 eV. The transitions between bands are smeared by 0.1 eV, and their lifetimes, which would smooth peaks and dips, are left out.", "A reflectance is a flat surface's at normal incidence, and the colour is that of its mirror reflection in daylight. They and ε are means over polarisations. The film is free-standing and has that mean ε, and the sunlight is AM1.5G. The sphere is far smaller than the wavelength, and a value for a range is a mean over photon energy. The dip is the lowest clear local minimum from 390 to 750 nm, and its place is only rough.", "r²SCAN puts the filled d bands of Ag too high, so any transitions from them begin too low, in a true metal by some tenths of an eV.", "The lowest plasmon is taken as the first energy at which ε₁ rises through zero with an ε₂ under 2, or under 5 if that zero is sharp. The strongest peak of energy loss can lie far higher. Over 8 eV ε₁ often grazes zero, so the plasmon can be many eV wide, and another zero could have counted. Its energy hasn't been tested against measurement."], "values": {"unscreened_plasma_energy_of_free_electrons_eV": 5.3, "least_unscreened_plasma_energy_over_polarisations_eV": 5.11, "polarisation_of_plasmon_and_onset": "none, as they are those of the mean ε", "lowest_plasmon_eV": 12.86, "interband_onset_eV": null, "reflectance_percent": {"450 nm": 57, "550 nm": 53, "633 nm": 47, "650 nm": 46}, "permittivity_at_633_nm": {"ε1": 6.6, "ε2": 18}, "dip_in_reflectance": {"wavelength_nm": 740, "reflectance_percent": 41}, "interband_ε2": {"0.5 eV": 31, "0.75 eV": 27, "1 eV": 17, "1.25 eV": 12, "1.5 eV": 11, "2 eV": 18, "3 eV": 13, "5 eV": 5.2}, "colour_CIELAB": {"L*": 78, "a*": -4, "b*": -4, "C*": 6}, "sunlight_absorbed_by_an_opaque_piece_percent": 43, "daylight_through_a_10_nm_film_percent": 21, "width_of_hyperbolic_range_eV": 0.0, "absorption_of_a_small_sphere_in_water_um2_per_um3": {"400 to 700 nm": 14, "700 to 1350 nm": 8.6}, "mean_interband_ε2_from_800_to_2500_nm": 19}, "structure": {"cell": {"a": 4.358, "c": 11.133}, "sites": [["Sr", "2a", 0, 0, 0], ["Ag", "2c", 0, 0.5, 0.25], ["Ga", "4e", 0, 0, 0.3858], ["Al", "2d", 0, 0.5, 0.75]], "relaxed_in": "r²SCAN", "starting_structure": "a calculated one from the Open Quantum Materials Database"}, "ground_state": {"method": "r²SCAN", "program": "dft", "energy_above_hull_meV_per_atom": 0, "magnetic_order": "none"}, "notes_on_the_results": {"notes": ["The free electrons' plasma energy is 5.30 eV (5.1 across c and 5.7 along c). The mean ε₁ first rises through zero at 1.49 eV, but with an ε₂ of 11 that is too damped to count as a plasmon. The lowest zero that is sharp, or has little loss, is the plasmon at 12.86 eV.", "Up to 8 eV, the mean ε₂ of the transitions between bands has local peaks of 31 at 0.6 eV and 22 at 2.4 eV. It is already over 1 at 0.3 eV, the lowest energy that is looked at, so no onset is given. A clear window, in which it stays under 1 just above the plasmon, is looked for only where the plasmon lies under 5 eV.", "At 633 nm, depending on the polarisation, it reflects 45% across c and 51% along c, a contrast of 6 points.", "Between 0.5 and 5 eV, a small sphere of it in water absorbs with its most prominent peak at 1.48 eV, where its cross-section for each volume is 12 μm² per μm³ and ε is −4.4 + 10i for the polarisation that absorbs most. By 5 eV that cross-section has risen further, to 103. The sphere's plasmon needs ε₁ near −3.5 and a small ε₂.", "From 2.10 eV to 2.49 eV, ε₁ is negative for one polarisation and positive for another, and that is the widest of several such stretches. But to count as hyperbolic it has to be larger in size than ε₂ in both, and no such range is 0.05 eV wide. Within that stretch it comes nearest at 2.35 eV, where ε is 4.6 + 24i across c and −3.5 + 19i along c."]}, "run_times": {"this_property": ["r²SCAN single point with independent-particle optics (5 atoms, 576 k-points, 66 bands, k·p interpolation between the k-points): 54 s on 4 vCPUs (AMD EPYC)."]}}